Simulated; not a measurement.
{"formula": "Ho(OH)2Cl", "space_group": "P2_1/m", "property": "dielectric response", "method": {"name": "r²SCAN perturbation theory for the field, and r²SCAN+rVV10 finite displacements for the vibrations, at 0 K", "program": "our DFT code", "known_error": "In our tests against measurements, in r²SCAN, electronic permittivities of main-group and closed-shell compounds were typically 4% too high (65 crystals), and static ones under 20 were 4% off (85, mostly measured at room temperature); in oxides with 4f in the core, three electronic ones were within 7% and four static ones under 30 were 1 to 22% off, but no tested crystal was molecular or hydrogen-bonded."}, "notes": ["Harmonic stretches of bonds to H lie several per cent above the real ones.", "Any group that turns in the real crystal, and would add to the static permittivity, is held here in one orientation.", "The indices and the reflectance, at normal incidence, hold well below the gap and above the vibrations, and the polarisability is by Clausius and Mossotti's relation. A single permittivity is a mean over directions, and the single index and the reflectance follow from the mean electronic permittivity. The principal indices are listed lowest first, and the birefringence is their spread.", "Tensors have x along a and y in the plane of a and b, and a Born tensor is that of the atom at its site's listed position, with a row for each direction of the field. An element's sites are numbered in the structure's order.", "The listed frequencies are harmonic, at Γ and transverse, with each degenerate set given once. Stability away from Γ wasn't calculated.", "The remaining notes are on the crystal's structure and ground state.", "Ho is calculated as trivalent, with its 4f electrons held in the core, so their moment and levels are left out. Its PAW file is pslibrary's, regenerated with an added f projector that was set by agreement with VASP.", "The gap in r²SCAN+rVV10 is usually too narrow, but the 4f levels that are left out, above all Pr's and Tb's, can really lie inside a wide gap, and make the real one narrower still."], "structure": {"cell": {"a": 6.112, "b": 3.578, "c": 6.561, "beta": 106.97}, "sites": [["Ho", "2e", 0.2132, 0.25, 0.3863], ["O", "2e", 0.0506, 0.25, 0.6614], ["O", "2e", 0.6039, 0.25, 0.4095], ["H", "2e", 0.1496, 0.25, 0.8067], ["H", "2e", 0.6236, 0.25, 0.2683], ["Cl", "2e", 0.7321, 0.25, 0.9297]], "relaxed_in": "r²SCAN+rVV10", "starting_structure": "a measured one from the Crystallography Open Database"}, "values": {"static_permittivity": 9.5, "electronic_permittivity": 3.34, "ionic_permittivity": 6.16, "refractive_index": 1.83, "principal_refractive_indices": [1.785, 1.845, 1.849], "birefringence": 0.064, "reflectance_below_the_gap": 0.085, "electronic_polarisability_Å3_per_formula_unit": 7.17, "static_permittivity_tensor": [[9.12, 0, 0.79], [0, 11.6, 0], [0.79, 0, 7.81]], "electronic_permittivity_tensor": [[3.22, 0, -0.08], [0, 3.42, 0], [-0.08, 0, 3.37]], "born_charges_e": [{"site": "Ho", "mean": 3.71, "tensor": [[3.64, 0, -0.07], [0, 4.0, 0], [-0.11, 0, 3.48]]}, {"site": "O1", "mean": -1.73, "tensor": [[-1.81, 0, 0.3], [0, -1.73, 0], [0.26, 0, -1.64]]}, {"site": "O2", "mean": -1.72, "tensor": [[-1.75, 0, -0.31], [0, -1.88, 0], [-0.26, 0, -1.52]]}, {"site": "H1", "mean": 0.49, "tensor": [[0.32, 0, 0.01], [0, 0.56, 0], [0.03, 0, 0.59]]}, {"site": "H2", "mean": 0.5, "tensor": [[0.51, 0, -0.1], [0, 0.39, 0], [-0.11, 0, 0.59]]}, {"site": "Cl", "mean": -1.26, "tensor": [[-0.91, 0, 0.16], [0, -1.35, 0], [0.18, 0, -1.51]]}], "infrared_active_frequencies_cm-1": [107, 138, 187, 283, 295, 325, 360, 401, 476, 579, 740, 741, 805, 3684, 3698], "permittivity_that_each_adds": [1.28, 1.47, 1.06, 0.73, 0.57, 0.06, 0.15, 0.1, 0.06, 0.45, 0.0, 0.18, 0.03, 0.0, 0.01], "other_optical_frequencies_cm-1": [105, 110, 153, 156, 166, 204, 317, 336, 373, 393, 426, 447, 609, 733, 751, 832, 3684, 3701], "highest_polar_longitudinal_frequency_cm-1": 3721}, "ground_state": {"method": "r²SCAN+rVV10", "program": "our DFT code", "energy_above_hull_meV_per_atom": 0, "magnetic_order_without_4f_moments": "none"}, "notes_on_the_results": {"notes": ["Light that passes straight through the layers has indices of 1.794 and 1.849, which differ by 0.054.", "For a field straight across the layers the static permittivity is 7.81. Of the 6.16 that the ions add to the mean permittivity, 1.47 comes from the vibration at 138 cm⁻¹ (kinetic energy 83% Cl and 16% Ho), 1.28 from that at 107 cm⁻¹ (82% Cl and 16% Ho) and 1.06 from that at 187 cm⁻¹ (77% Cl and 19% Ho). The polar vibrations' mean frequency, weighted by what each adds and taken over inverse squares, is 161 cm⁻¹.", "The lowest optical vibration's kinetic energy is 89% Ho, and the highest one's 94% H.", "The structure's symmetry forbids piezoelectricity."]}, "run_times": {"this_property": ["Our DFT code, r²SCAN+rVV10 finite-difference Γ-point phonons with their ground state (12 atoms, 72 k-points): 4.9 min on 16 vCPUs (Intel Xeon).", "Our DFT code, r²SCAN DFPT permittivity and Born charges with their ground state (12 atoms, 72 k-points, 288-point k-mesh for the field's response in a reduced basis, 576-point k-mesh for the sum of the electric susceptibility): 62 s on 16 vCPUs (AMD EPYC).", "Together these used 94 vCPU-minutes."]}}